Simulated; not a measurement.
{"formula": "BaSeO3", "space_group": "P2_1/m", "property": "large polarons", "method": {"name": "r²SCAN, by Fröhlich's model and Feynman's solution of it, from the band masses, the Born charges and the vibrations at Γ", "program": "dft", "known_error": "In our tests on six simple semiconductors and halides, the electrons' coupling lay within 20% of the value that follows from measurements in five (listed by Devreese, arXiv:cond-mat/0004497) and was half of it in CuCl (whose measured phonon we took from memory), and holes, edges of d or f bands and compounds of Pb, Bi or Po weren't tested."}, "notes": ["Spin–orbit coupling is left out. Where the edge is made of the p, d or f levels of Se, it can change a mass severalfold, and the other values change with the mass.", "Masses are in electron masses, at the polar phonons' energy from each band edge, and α is the Fröhlich coupling. The model leaves out short-range forces, which can trap a carrier whatever its α.", "Here k is in the reciprocal vectors of the cell that is given.", "The remaining notes are on the crystal's structure and ground state.", "The gap in r²SCAN is typically 20 to 30% too narrow, by our tests."], "caution": "Some of these results are doubtful; see the notes after them.", "structure": {"cell": {"a": 4.709, "b": 5.66, "c": 6.865, "beta": 107.1}, "sites": [["Ba", "2e", 0.1567, 0.25, 0.2923], ["Se", "2e", 0.4321, 0.25, 0.8383], ["O", "2e", 0.8067, 0.25, 0.8812], ["O", "4f", 0.3236, 0.017, 0.677]], "relaxed_in": "r²SCAN", "starting_structure": "a calculated one from the Materials Project"}, "values": {"electron_frohlich_coupling": 4.5, "electron_polaron_binding_meV": 176, "electron_polaron_mass_m_e": 3.7, "hole_frohlich_coupling": 6.1, "hole_polaron_binding_meV": null, "hole_polaron_mass_m_e": null, "mean_longitudinal_polar_phonon_meV": 37}, "ground_state": {"method": "r²SCAN", "program": "dft", "energy_above_hull_meV_per_atom": 0, "magnetic_order": "none"}, "notes_on_the_results": {"notes": ["ε∞ is 3.20 and ε₀ is 9.26, and 1/ε∞ − 1/ε₀, as a mean over directions, is 0.204. The longitudinal polar modes that screen most lie between 18 and 99 meV. One mean stands for them only roughly.", "Electrons, at a point near k = (0.49, 0.3, −0.49): the conductivity mass is 1.1, and α uses ⟨√m⟩² = 1.2. Summed over the polar modes, α is 4.50, and with a mean phonon of 37 meV the length √(ħ/2mω) is 9.4 Å. The polaron is bound by 176 meV, and its mass is 3.7.", "Holes, at a point near k = (0.5, 0.28, −0.5): the conductivity mass is 2.0, and α uses ⟨√m⟩² = 2.1. Summed over the polar modes, α is 6.10, and with a mean phonon of 37 meV the length √(ħ/2mω) is 6.9 Å. The polaron is bound by 252 meV, and its mass is 20. By direction and band, the masses run from about 1.4 to 4.2 or more, so one mass stands for them only roughly. The polaron's binding and mass count as no value, since so strongly coupled a carrier may well trap itself and hop, which a large polaron's model doesn't describe."]}, "run_times": {"this_property": ["r²SCAN DFPT Γ-point phonons, permittivity and Born charges with their ground state (10 atoms, 60 k-points, 96-point k-mesh for the field's response in a reduced basis): 99 s on 16 vCPUs (AMD EPYC).", "r²SCAN single point with band energies, 2 runs (10 atoms, 60 k-points): 5 s (bands at 197 k-points) and 16 s (bands at 393 k-points) on 16 vCPUs (AMD EPYC).", "r²SCAN single point with band energies, 2 runs (10 atoms, 60 k-points, bands at 1 k-point): 4 s each on 4 vCPUs (AMD EPYC).", "Together these used 33 vCPU-minutes."]}}